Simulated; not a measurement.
{"formula": "WNi2Rh3", "space_group": "Cmmm", "property": "electric field gradients and quadrupole couplings", "method": {"name": "r²SCAN", "program": "our DFT code", "known_error": "In our tests on 74 crystals, none a known magnet or with a U, 83 quadrupole couplings lay typically 10% from the measured ones, but small ones can be far off, and in four salts with nearly degenerate d orbitals Fe's Mössbauer splittings were mostly 1.6 to 3 times too large."}, "notes": ["The gradients are for atoms at rest. Vzz is the tensor's principal value of largest size. A coupling is the size of eQVzz/h, for the isotope's tabulated quadrupole moment Q (Stone, IAEA, INDC(NDS)-0833, 2021). A site's number counts its element's sites in the structure's order.", "Spin–orbit coupling is left out, which can move the gradients at and beside W. In our tests it moved some heavy elements' by next to nothing, and Bi's in Bi₂Se₃ by over half.", "The gradient at Ni is less sure than the known error says. In our repeats of gradients over 0.3 × 10²¹ V/m² that passed our other checks, our DFT code's and VASP's sizes differed by over a quarter at 17 of 48 sites of Ni and 12 of 44 of Ir, against 4% of all others.", "We haven't compared a gradient at W with measurement, so the known error doesn't cover it.", "The gradients are those of the magnetic state, whose order, uneven filling of the orbitals or slight distortion can give a site a gradient or an asymmetry that the structure's symmetry forbids. Where it makes a site's atoms differ, the largest is given. An NQR line leaves out the hyperfine field of that order, which would split it.", "The remaining notes are on the crystal's structure and ground state.", "r²SCAN can give a metal moments that are too large, or that the real one lacks, and can choose the wrong order."], "caution": "Some of these results are doubtful; see the notes after them.", "values": {"sites": {"W": {"Vzz_1e21_V_per_m2": 3.53, "asymmetry": 0.84}, "Ni": {"Vzz_1e21_V_per_m2": -0.18, "asymmetry": 0.66, "Vzz_axis": "along c", "isotope": "61Ni", "quadrupole_coupling_size_MHz": 0.704, "highest_NQR_line_MHz": 0.377}, "Rh1": {"Vzz_1e21_V_per_m2": -4.05, "asymmetry": 0.6}, "Rh2": {"Vzz_1e21_V_per_m2": -2.75, "asymmetry": 0.74}}}, "structure": {"cell": {"a": 3.819, "b": 11.247, "c": 3.647}, "sites": [["W", "2a", 0, 0, 0], ["Ni", "4i", 0, 0.3382, 0], ["Rh", "2c", 0.5, 0, 0.5], ["Rh", "4j", 0, 0.168, 0.5]], "relaxed_in": "r²SCAN", "starting_structure": "a calculated one from the Alexandria database"}, "ground_state": {"method": "r²SCAN", "program": "our DFT code", "energy_above_hull_meV_per_atom": 68, "magnetic_order": "ferromagnetic"}, "notes_on_the_results": {"notes": ["At Ni, a coarser mesh of k-points changes the gradient by 13%.", "By Löwdin's projections, Ni's d orbitals hold 8.75 electrons, and dxy + dx²−y² − (dxz + dyz)/2 − dz² is +0.03, with z along the axis of Vzz. These counts move charge from anions to cations, so they compare only between sites with like neighbours, and to about 0.03 electron. A positive imbalance makes Vzz more positive, but uneven p orbitals, which aren't counted, often outweigh it.", "At W, Rh1 and Rh2, a coarser mesh of k-points may change the gradient by up to a quarter, or by 0.04 × 10²¹ V/m² where it is small.", "Where the asymmetry is near 1, Vzz's sign and axis say little."]}, "run_times": {"this_property": ["Our DFT code, r²SCAN single point with electric field gradients, 2 runs (6 atoms, spin-polarised): 25 s (2,304 k-points) and 49 s (4,800 k-points) on 16 vCPUs (AMD EPYC).", "Our DFT code, r²SCAN single point (6 atoms, 1,080 k-points, spin-polarised): 1.8 min on 4 vCPUs (Intel Xeon).", "Together these used 27 vCPU-minutes."]}}